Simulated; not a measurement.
{"formula": "FePt", "space_group": "P4/mmm", "property": "dilute substitutional solute", "of": {"solute": "Ru"}, "method": {"name": "r²SCAN supercell, relaxed in a fixed cell and corrected for its strain", "program": "dft", "known_error": "In pure non-magnetic metals, plain r²SCAN missed 22 measured heats of solution by 0.13 eV on average and up to 0.5, 32 changes of volume by 0.6 Å³ and up to 3.8, with transition metals' the worst, and 18 bindings with a vacancy by 0.07 eV and up to 0.2, and all three heats at saturation were 0.3 to 0.7 eV too high; no compound was checked; no magnet was checked in this functional."}, "notes": ["Those differ slightly, which adds to the error of any difference between the runs, and can by itself fail a check.", "One atom of Ru took the place of one of Fe or Pt in a ferromagnetic supercell of 64 atoms that repeats every 10.7 Å, and the atoms were relaxed in the fixed cell. Each of two unlike sites was calculated.", "No site between the atoms was calculated. Each relaxation kept its starting symmetry, so a lower form with less would have been missed. Zero-point motion and the entropy of vibrations are left out.", "The values leave out spin–orbit coupling.", "The remaining notes are on the crystal's structure and ground state.", "r²SCAN can give a metal moments that are too large, or that the real one lacks, and can choose the wrong order."], "values": {"replaces": "Fe", "heat_of_solution_from_its_element_eV": 0.42, "chemical_potential_of_the_replaced_atom_for_that_heat_from_its_element_eV": -0.43, "heat_of_solution_at_saturation_eV": 0.42, "change_of_volume_Å3_per_solute_atom": 2.5, "solute_moment_μB": 1.3}, "structure": {"cell": {"a": 2.732, "c": 3.726}, "sites": [["Fe", "1a", 0, 0, 0], ["Pt", "1d", 0.5, 0.5, 0.5]], "relaxed_in": "r²SCAN", "starting_structure": "a measured one from the Crystallography Open Database"}, "ground_state": {"method": "r²SCAN", "program": "dft", "energy_above_hull_meV_per_atom": 0, "magnetic_order": "ferromagnetic"}, "notes_on_the_results": {"notes": ["Its heat of solution on Fe is 0.42 eV, counted from hcp Ru (space group P6_3/mmc). That is for the growth of the host that favours the solute most, with a chemical potential, counted from the element at 0 K, of −0.43 eV for Fe, in equilibrium with solid Fe₃Pt₅ from Alexandria. It would be 0.68 eV on Pt, in the growth that favours each. So those differences aren't site preferences. In a growth in which the host is poorest in Fe, the Ru prefers the site of Fe to that of Pt by 0.62 eV. In a growth in which the host is poorest in Pt, the Ru prefers the site of Pt to that of Fe by 0.10 eV. None of the compounds of Ru that were calculated would form first in that growth, so the heat at saturation is the same. The higher that is, the less dissolves.", "Relaxing moves the nearest atoms: 8 Pt by 0.04 Å outwards on average; 4 Fe by 0.07 Å inwards on average. By the cell's stress and the host's bulk modulus, each atom of Ru would swell the crystal by 2.5 Å³, or 18% of a mean atom's volume. The Ru has a moment of 1.26 μB, along the host's. It changes the crystal's net moment by −1.46 μB."]}, "run_times": {"this_property": ["Choice of a supercell: 3 s on 16 vCPUs (Intel Xeon).", "r²SCAN single point, 3 runs (2 atoms, 6,144 k-points, spin-polarised): 12 to 16 s each on 4 vCPUs (AMD EPYC), summing to 43 s.", "r²SCAN single point, 6 runs (64 atoms, spin-polarised): from 44 s (16 k-points) to 4.1 min (192 k-points) on 16 vCPUs (AMD EPYC), summing to 17 min.", "r²SCAN relaxation in a fixed cell, 6 runs (64 atoms, 16 k-points, spin-polarised): from 57 s (2 steps) to 2.3 min (8 steps) on 16 vCPUs (AMD EPYC), summing to 8.6 min.", "r²SCAN single point, 2 runs (64 atoms, 16 k-points, spin-polarised): 2.6 to 3.1 min each on 16 vCPUs (AMD EPYC).", "Together these used 8.3 vCPU-hours.", "Its runs, timed or not, include those on the perfect crystal, but not any shared ones behind its elements' energies and its competing phases."]}}